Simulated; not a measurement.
{"formula": "Ba2Mg3AlGe4", "space_group": "P-4m2", "property": "electric field gradients and quadrupole couplings", "method": {"name": "r²SCAN", "program": "dft", "known_error": "In our tests on 74 crystals, 83 quadrupole couplings of various elements lay typically 10% from the measured ones, and within 25% four times in five, though small ones can be far off."}, "notes": ["The gradients are for atoms at rest. Vzz is the tensor's principal value of largest size. A coupling is the size of eQVzz/h, for the isotope's tabulated quadrupole moment Q (Stone, IAEA, INDC(NDS)-0833, 2021). A site's number counts its element's sites in the structure's order."], "caution": "Some of these results are doubtful; see the notes after them.", "structure": {"cell": {"a": 4.678, "c": 11.046}, "sites": [["Ba", "2g", 0, 0.5, 0.2572], ["Mg", "1a", 0, 0, 0], ["Mg", "2g", 0, 0.5, 0.6236], ["Al", "1b", 0.5, 0.5, 0], ["Ge", "1c", 0.5, 0.5, 0.5], ["Ge", "1d", 0, 0, 0.5], ["Ge", "2g", 0, 0.5, 0.8712]], "relaxed_in": "r²SCAN", "starting_structure": "a calculated one from the Alexandria database"}, "values": {"sites": {"Ba": {"Vzz_1e21_V_per_m2": -1.39, "asymmetry": 0.84, "isotope": "137Ba", "quadrupole_coupling_size_MHz": 7.93, "highest_NQR_line_MHz": 4.41}, "Mg1": {"Vzz_1e21_V_per_m2": -0.12, "asymmetry": 0.0, "isotope": "25Mg", "quadrupole_coupling_size_MHz": 0.558, "highest_NQR_line_MHz": 0.167}, "Mg2": {"Vzz_1e21_V_per_m2": -0.23, "asymmetry": 0.29, "isotope": "25Mg", "quadrupole_coupling_size_MHz": 1.11, "highest_NQR_line_MHz": 0.329}, "Al": {"Vzz_1e21_V_per_m2": -0.13, "asymmetry": 0.0, "Vzz_axis": "along c", "isotope": "27Al", "quadrupole_coupling_size_MHz": 0.467, "highest_NQR_line_MHz": 0.14}, "Ge1": {"Vzz_1e21_V_per_m2": -14.9, "asymmetry": 0.0, "isotope": "73Ge", "quadrupole_coupling_size_MHz": 70.7, "highest_NQR_line_MHz": 11.8}, "Ge2": {"Vzz_1e21_V_per_m2": -15.6, "asymmetry": 0.0, "isotope": "73Ge", "quadrupole_coupling_size_MHz": 73.8, "highest_NQR_line_MHz": 12.3}, "Ge3": {"Vzz_1e21_V_per_m2": 8.18, "asymmetry": 0.81, "isotope": "73Ge", "quadrupole_coupling_size_MHz": 38.8, "highest_NQR_line_MHz": 6.11}}}, "ground_state": {"method": "r²SCAN", "program": "dft", "energy_above_hull_meV_per_atom": 49, "magnetic_order": "none"}, "notes_on_the_results": {"notes": ["At Al, a coarser mesh of k-points changes the gradient by 7%.", "By Löwdin's projections, Al's p orbital along the axis of Vzz holds 0.64 electrons, and the two across it 0.69 each on average. These counts move charge from anions to cations, so they compare only between sites with like neighbours, and to about 0.03 electron. In our tests an imbalance of under 0.2 electron followed the gradient poorly.", "At Ba, Mg1, Mg2, Ge1, Ge2 and Ge3, a coarser mesh of k-points may change the gradient by up to a quarter, or by 0.04 × 10²¹ V/m² where it is small.", "Where the asymmetry is near 1, Vzz's sign and axis say little."]}, "run_times": {"this_property": ["r²SCAN single point with electric field gradients, 2 runs (10 atoms): 14 s (768 k-points) and 22 s (1,620 k-points) on 16 vCPUs (AMD EPYC).", "r²SCAN single point (10 atoms, 384 k-points): 27 s on 4 vCPUs (AMD EPYC).", "Together these used 11 vCPU-minutes."]}}